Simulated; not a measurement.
{"material": "amorphous Ge₄₆Ga₁₂Sb₁₁Se₃₁", "nominal_atomic_percent": {"Ga": 12.0, "Ge": 46.0, "Sb": 11.0, "Se": 31.0}, "how_its_cells_were_made": "A learned potential (a NEP) cooled 6 melts of about 100 atoms (starting temperature 1200 K) at 0.7 K/ps, under 0.3 GPa, and another, PET-MAD, annealed them. VASP, in r²SCAN+rVV10 without spin, then relaxed each glass's atoms and volume at 0 K. The melts were cooled under a load, which was chosen to bring six trial glasses near their measured densities. So fast a quench leaves more disorder than a real glass has, and the composition may really crystallise or unmix.", "cell": "Number 1 of 6. One cell's values scatter about the glass's.", "atoms_in_the_cell": {"Ga": 11, "Ge": 45, "Sb": 11, "Se": 30}, "structure": {"method": "A learned potential's quench, last relaxed in r²SCAN+rVV10 by our DFT code.", "cubic_cell_side_angstrom": 13.62, "positions_angstrom": {"Ga": [[2.46, 8.36, 9.18], [5.69, 10.08, 6.79], [12.12, 9.54, 8.17], [12.61, 5.72, 9.85], [0.03, 7.3, 1.74], [3.59, 4.07, 4.79], [12.37, 0.69, 0.79], [9.06, 9.06, 5.7], [2.51, 9.05, 4.3], [3.56, 0.34, 10.2], [12.22, 4.72, 4.0]], "Ge": [[13.18, 2.53, 7.1], [6.18, 9.99, 2.79], [10.19, 0.34, 8.7], [8.45, 4.55, 3.83], [9.01, 11.43, 6.17], [4.08, 6.68, 1.73], [5.67, 6.81, 5.03], [13.37, 6.15, 7.38], [8.0, 6.19, 1.38], [10.97, 3.85, 10.11], [1.03, 1.56, 0.52], [3.16, 0.44, 1.15], [9.87, 7.53, 9.68], [9.41, 2.75, 5.44], [0.3, 11.16, 0.25], [8.75, 11.11, 0.07], [8.57, 10.64, 2.54], [7.06, 12.01, 7.47], [8.0, 9.12, 12.33], [9.06, 13.44, 10.78], [10.53, 0.85, 4.32], [8.84, 12.64, 4.03], [5.0, 1.31, 13.26], [8.56, 1.85, 7.53], [7.08, 12.1, 9.94], [12.0, 1.87, 9.15], [5.15, 10.66, 0.69], [0.61, 4.79, 11.62], [5.5, 9.02, 12.52], [1.72, 5.43, 5.72], [10.8, 1.89, 2.16], [1.3, 3.66, 1.72], [0.22, 0.82, 10.41], [1.27, 2.44, 11.93], [4.58, 10.3, 4.63], [12.78, 7.74, 11.65], [3.57, 4.4, 2.36], [1.13, 12.36, 3.78], [7.24, 2.74, 2.55], [4.0, 0.55, 3.63], [4.63, 6.74, 12.98], [5.36, 3.32, 1.02], [6.2, 7.52, 2.69], [2.66, 6.24, 11.58], [5.08, 10.74, 10.74]], "Sb": [[11.34, 12.03, 7.26], [6.14, 0.87, 6.97], [6.68, 0.63, 4.1], [12.86, 0.25, 5.53], [8.42, 3.87, 9.22], [8.13, 2.25, 11.63], [1.66, 4.14, 8.19], [10.77, 12.77, 12.67], [2.7, 11.49, 1.49], [6.59, 5.0, 12.98], [13.28, 11.95, 11.33]], "Se": [[10.52, 4.28, 2.34], [3.97, 10.2, 8.61], [5.91, 0.66, 9.87], [11.38, 9.44, 10.51], [6.65, 12.45, 13.59], [3.26, 12.06, 11.62], [10.63, 7.87, 7.19], [5.82, 4.54, 5.68], [2.27, 8.26, 1.96], [3.49, 12.36, 5.17], [3.59, 6.26, 9.35], [12.61, 9.05, 0.33], [9.72, 8.72, 3.41], [3.13, 1.84, 5.4], [0.68, 8.53, 7.57], [12.53, 12.17, 1.96], [7.01, 7.97, 6.72], [1.61, 8.54, 11.49], [3.61, 2.49, 11.44], [0.25, 3.04, 3.79], [3.31, 7.33, 5.91], [11.33, 4.08, 6.24], [10.49, 3.16, 12.36], [9.36, 7.42, 13.21], [0.43, 10.19, 4.57], [12.76, 7.02, 3.9], [7.99, 9.19, 9.91], [1.76, 0.36, 8.63], [8.7, 1.41, 1.13], [13.46, 5.22, 0.44]]}}, "density": {"method": "The volume that VASP's r²SCAN+rVV10 gave after the learned potential's quench.", "known_error": "It was about 4% under the measured density in 32 chalcogenide glasses and films.", "g_per_cm3": 5.09}, "thermal_conductivity": {"method": "Calculated by the harmonic theory of Allen and Feldman, in r²SCAN+rVV10 without spin, by our plane-wave PAW DFT code. That relaxed the cell's atoms again at its volume, to 0.003 eV/Å, and found its force constants by perturbation theory, at 420 eV and Γ. They were interpolated to 4×4×4 wavevectors. The long-ranged forces of the Born charges are left out in this cell, where the filled and empty levels at that k-point, which may be a defect's, lie within 0.5 eV, and the levels there are smeared by 0.05 eV. A mode's diffusivity sums its couplings to the others by the heat flux, and we gave that sum's delta function a Gaussian's standard deviation of 0.49 meV, which is four spacings of the lower half of the modes. The modes have Bose–Einstein statistics, and the structure is frozen at every temperature. Anharmonicity, the long free paths of sound waves, any electrons' heat and a film's interfaces are left out.", "known_error": "It usually reads low, and it failed its check on changes. For about 35 chalcogenide glasses and films at room temperature, it gave a median of about 0.75 of the measured value, and 0.6 to 1.15 for eight in ten. Most bulk selenides read about 0.7, as did Ge₂Sb₂Te₅, the best-measured film, while one laboratory's films and two Te-rich glasses mostly read high. It followed the changes among bulk Ge–Ga–Se glasses, but among like tellurides it did worse than assuming none. Other temperatures are unchecked, and many such glasses soften or crystallise below 600 K.", "at_300_k_w_per_m_k": 0.226, "along_x_y_and_z_at_300_k_w_per_m_k": [0.218, 0.236, 0.222], "by_temperature_w_per_m_k": {"100 K": 0.195, "150 K": 0.213, "200 K": 0.22, "250 K": 0.224, "300 K": 0.226, "400 K": 0.228, "500 K": 0.229, "600 K": 0.229}}, "run_times": ["r²SCAN+rVV10 relaxation, perturbation theory and Allen–Feldman sums in our DFT code (97 atoms): 2,661 s on 16 vCPUs (AMD EPYC)."]}